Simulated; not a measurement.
{"formula": "Ca2Ir4ZnGa3", "space_group": "P-4m2", "property": "orbital make-up of the electronic states", "method": {"name": "r²SCAN, with Löwdin's projections of the states", "program": "our DFT code", "known_error": "In our tests on 61 crystals, our DFT code and VASP agreed within 0.05 eV on a centre and 1 point on a share nine times in ten, but another choice of orbitals often changes a share by 10 to 60% of itself, and typically moves a centre by 0.1 eV, or by 0.3 for an early metal's d and 0.7 for a metal's p."}, "notes": ["Our DFT code projects the states on free atoms' orbitals, made orthogonal by Löwdin's method, and our own script averages over energy, so counts and shares are approximate.", "A shell's centre is the mean energy of the middle 80% of its filled states, over all its element's atoms, and its marks are the means around their 10% and 90% points. Its count includes its share of the bonds, so a formally empty shell has one too.", "In our tests against measurement (in arXiv:1505.05245 and arXiv:2007.11150), r²SCAN put the d states of Zn and Cd 1.6 to 3.2 eV too high.", "Energies are from the Fermi level, and states are counted down to −12 eV, or −17 for Zn 3d, Ga 4s and Ga 4p. A shell may have gaps between its marks, so its centre is a mean and needn't be a level. Weight in a distant band can pull a mark far out, and the centre too.", "Densities of states are of both spins, and are converged to about 5%, except beside narrow peaks and in dips. Those at the Fermi level are averaged over about 0.1 eV, so beside a steep edge they take in its tail.", "The rest of the states lies in shells that aren't named, such as most elements' outer s, or in no orbital, as between the atoms. Most metals' empty p shells aren't projected on, so their neighbours' counts and shares take in part of that weight.", "The empty d shell of Ca is projected on for the shares, and not for the counts.", "The d shell of Ca is wide enough to take in part of the neighbours' states, so its weight at the Fermi level can be too high.", "These states are calculated without spin–orbit coupling, which would split Ir 5d."], "values": {"filled_shells": {"Ir 5d": {"electrons_per_atom": 8.3, "centre_eV": -2.18, "lower_mark_eV": -4.3, "upper_mark_eV": -0.8}, "Zn 3d": {"electrons_per_atom": 10.0, "centre_eV": -6.97, "lower_mark_eV": -7.2, "upper_mark_eV": -6.4}, "Ga 4s": {"electrons_per_atom": 1.3, "centre_eV": -6.93, "lower_mark_eV": -8.6, "upper_mark_eV": -2.7}, "Ga 4p": {"electrons_per_atom": 2.4, "centre_eV": -3.27, "lower_mark_eV": -5.8, "upper_mark_eV": -0.9}}, "states_at_the_fermi_level_per_eV_per_atom": 0.36, "mean_states_per_eV_per_atom_in_ranges_from_the_fermi_level": {"−1.5 to 0 eV": 0.91, "−0.3 to 0 eV": 0.41, "0 to 0.3 eV": 0.27, "0 to 1.5 eV": 0.33}, "shares_at_the_fermi_level_percent": {"Ir 5d": 51, "Ga 4p": 24, "Ca 3d": 8, "Ga 4s": 5, "the rest": 12}, "states_at_the_fermi_level_per_eV_per_atom_of_its_element": {"Ca 3d": 0.15, "Ir 5d": 0.45, "Zn 3d": 0.012, "Ga 4s": 0.057, "Ga 4p": 0.28}}, "structure": {"cell": {"a": 4.207, "c": 10.197}, "sites": [["Ca", "2g", 0, 0.5, 0.2432], ["Ir", "1a", 0, 0, 0], ["Ir", "1b", 0.5, 0.5, 0], ["Ir", "2g", 0, 0.5, 0.6315], ["Zn", "1c", 0.5, 0.5, 0.5], ["Ga", "1d", 0, 0, 0.5], ["Ga", "2g", 0, 0.5, 0.8714]], "relaxed_in": "r²SCAN", "starting_structure": "a calculated one from the Alexandria database"}, "ground_state": {"method": "r²SCAN", "program": "our DFT code", "energy_above_hull_meV_per_atom": 24, "magnetic_order": "none"}, "notes_on_the_results": {"notes": ["Within 1.5 eV of the Fermi level the density of states, per eV and atom and averaged over about 0.1 eV, is highest (1.93) at −1.45 eV. It stays above half of that from −2.68 to −1.02 eV, which reaches beyond those 1.5 eV. Within 1.5 eV of the Fermi level it is lowest (0.26) at +0.15 eV."]}, "run_times": {"this_property": ["Our DFT code, r²SCAN single point with density of states, 2 runs (10 atoms, 324 k-points, 1,792-point k-mesh for the density of states): 36 to 38 s each on 16 vCPUs (AMD EPYC).", "Of these, the runs added for the analysis of the shells (methods run: r²SCAN) used 10 vCPU-minutes.", "Of these, the runs added for the analysis of the Fermi level (methods run: r²SCAN) used 9.6 vCPU-minutes.", "A calculation may also rest on runs that weren't added for it."]}}